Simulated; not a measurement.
{"formula": "Pd3Pt3In", "space_group": "P6_3/m", "property": "magnetic ground state among collinear orders", "method": {"name": "r²SCAN", "program": "dft", "known_error": "On metals with no moment on V to Ni or in an f shell in our tests, it told rightly whether a magnet has a net moment or is an antiferromagnet in 4 of 7, gave moments to 7 of 18 that have no magnetic order, and made weak magnets' moments several times too large. Its competing phases and elements may have used any of our builds. Put on one zero, their energies agreed within 0.13 meV per atom in nine of ten, but about one magnetic run in fifty ended in another state."}, "notes": ["The moments are spins alone, and a site's is that within a sphere whose radius is about 0.4 of its atom's shortest bond.", "The values leave out spin–orbit coupling."], "caution": "Some of these results are doubtful; see the notes after them.", "structure": {"cell": {"a": 7.383, "c": 4.667}, "sites": [["Pd", "6h", 0.0439, 0.237, 0.25], ["Pt", "6h", 0.4662, 0.3774, 0.25], ["In", "2c", "1/3", "2/3", 0.25]], "relaxed_in": "r²SCAN", "starting_structure": "a calculated one from the Alexandria database"}, "values": {"magnetic_order": "ferromagnetic", "kind_of_order_is_decided_in_this_method": false, "net_moment_μB_per_formula_unit": 0.85, "magnetisation_T": 0.09, "site_moments_μB": {"Pd": 0.15, "Pt": 0.14}, "spin_polarisation_at_fermi_level_percent": -36, "list_of_orders": [{"order": "parallel spins", "energy_meV_per_magnetic_atom": 0}, {"order": "no moments", "energy_meV_per_magnetic_atom": 1.2}]}, "ground_state": {"method": "r²SCAN", "program": "dft", "energy_above_hull_meV_per_atom": 88}, "notes_on_the_results": {"notes": ["By their coarse meshes of k-points, the list's energies can be several meV off.", "The polarisation is averaged over about 0.1 eV, and is negative since it favours the minority spin.", "The magnetic order is undecided, since the lowest states are too close to rank with confidence. One of them has no moments, and the values are for another. DFT often gives a metal weak moments that the real one lacks, so this one's may not be real.", "This is the lowest state found from 11 collinear starts. The list's distances and energies, per Pd or Pt atom, are from rougher runs with fewer k-points, on the structure relaxed from parallel spins. With the full k-points, and relaxed only where that promised a gain, the best other state lies 1.1 meV per Pd or Pt atom higher.", "Its states at the Fermi level have no value with spin–orbit coupling, since the ground state and the further runs with it and without it don't all have the same net moment, which may or may not be the coupling's doing."]}}